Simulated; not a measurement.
{"reaction": "[Y(H₂O)₈]³⁺ + C₆H₄O₂²⁻ ⇌ [Y(C₆H₄O₂)(H₂O)₆]⁺ + 2 H₂O", "what": "Binding of C₆H₄O₂²⁻, to give Y(III) with 1 × catecholate, at a net charge of +1", "ligand": {"name": "catecholate", "as_a_neutral_molecule": "C₆H₆O₂", "SMILES_without_its_movable_protons,_and_with_its_donors_numbered": "[O-:1]c1ccccc1[O-:2]"}, "about": "An equilibrium in water at 25 °C and infinite dilution, of the sort that decides what wet etches, cleans and polishes dissolve and keep in solution. A complex here has one central atom, and is given in its lowest form found, with whatever number of bound waters that has. Ions and ligands are crossed to fill series, so many of these species would really precipitate, polymerise or react further, or form too slowly to be seen, and none of that is considered.", "series": ["Binding of C₆H₄O₂²⁻, to give M(III) with 1 × catecholate, at a net charge of +1", "Binding of L, with a charge of −2, to give Y(III) with 1 × L, at a net charge of +1", "Binding of C₆H₄O₂²⁻, to give Y(III) with n × catecholate, at a net charge of +3 − 2n"], "method": {"solvent": "There are two models of the water, both inside a continuum. The fuller one gives each solute 12 explicit outer waters, beyond any that are bound to its centre. The other has no outer waters. The continuum has no hydrogen bonds, and hydrates small or highly charged ions too weakly, so without outer waters a reaction that neutralises charge is often too favourable by many powers of ten.", "structures": "The learned potential OrbMol-v2, with a cheap continuum and corrections from DFT, searched the number of bound waters, the donors, the protons' places, the shape and the conformation. The lowest forms were then relaxed in B3LYP-D4 by PySCF, in C-PCM water with SMD's radii, with def2-SVP on H to F, def2-TZVP on heavier atoms (less the main groups' f functions), and diffuse functions on N, chalcogens and halogens. They were ranked by their free energy in ωB97M-V, the main method, less 8 kJ/mol for each bound water, which is our estimate of its gain from outer waters. The lowest was given outer waters, as were any close second and any likely form with one or two more bound waters, which may last only among outer ones. The lowest of those was then taken, by that method and the potential's vibrations, or by DFT's own where those were in doubt. It's used in every method. The model with no outer waters uses the form from which that cluster was begun, which needn't be its own lowest. Except under its clusters, a species is described below as it is with no outer waters.", "outer_waters": "The learned potential searched about 250 arrangements of the outer waters on that form, and B3LYP-D4 relaxed the whole of the likeliest cluster in which the solute keeps its protons and ligands. Its vibrations are from one-sided differences of DFT's forces, less the potential's estimate of their anharmonic error. A solute X has the chemical potential of X(H₂O)₁₂, less that of (H₂O)₁₂ at a twelfth of the liquid's concentration. One minimum so stands for the liquid's many arrangements. Bound waters may come off as it relaxes, which leaves more than 12 outer ones, and those further ones are subtracted at water's own chemical potential. The solute's conformation isn't searched again among the waters, so it may keep an inner hydrogen bond that they would really open. A free ligand, or an ion with only water's ligands, usually has the mean of two or three independent searches. Any CCSD(T) value with outer waters is ωB97M-V's, plus what CCSD(T) changes in the reaction without them, in which each proton is for this counted as H₃O⁺ less H₂O. There is none if a species has another form among the waters.", "free_energies": "All methods share the terms for nuclear motion: a rigid rotor with B3LYP-D4's unscaled harmonic vibrations, from differences of its forces, with Grimme's free-rotor entropy for modes under about 100 cm⁻¹. Small imaginary wavenumbers, which waters' nearly free turns often give, count as real. The terms include the spin's multiplicity and the symmetry number, which for a complex and its clusters is that of its donors on the nearest ideal polyhedron, halved if it's chiral and its ligand isn't. A linear complex has the whole molecule's, if that is larger. Other forms, conformers and orbital degeneracy aren't counted. Solutes are at 1 mol/L, and water is the pure liquid.", "energies": "Final energies are single points by PySCF, in the def2-TZVPD basis with density fitting, in SMD's continuum of water at 25 °C, with SMD18's radii for Br and I and at least 2 Å for each metal. Elements past Kr have def2's scalar-relativistic core potentials, and there is no other relativity, no spin–orbit coupling and no counterpoise correction. The second continuum is C-PCM, with 1.2 times the van der Waals radii (1.32 Å for H, and at least 2.4 Å for metals) and no surface tensions. The values in a vacuum are on the same structures. There most ions with two or more negative charges don't bind their last electrons, which only the basis holds in.", "water": "With outer waters, a water molecule's chemical potential is the step from (H₂O)₁₂ to (H₂O)₁₃, by the means of about 16 searches of each. Without them, it's that of one molecule in the continuum, at 55.34 mol/L.", "properties": "Charges, spins and Wiberg's bond orders are of ωB97M-V's orbitals in SMD, in intrinsic atomic orbitals that are built on the free atoms' Hartree–Fock orbitals. The frontier levels are that calculation's too, where the lowest empty one is often a diffuse state, and the dipole is about the centre of mass.", "tests": "Of 464 species that were searched again with twice the starts, 13 came out over 14 kJ/mol lower with outer waters, which is 2.5 powers of ten in a constant, and 13 as much higher. The largest fall was 25 kJ/mol. Of 925 searches of outer waters on ions that had several, 1 ended over 25 kJ/mol above their middle one, or the lower of two. Such a stray is left out, but wouldn't be noticed in a complex with a ligand, which nearly always has only one. In 189 reactions with no outer waters, ωB97M-V/def2-QZVPPD was 2.9 kJ/mol from the main method on average (4.2% of their free energies' mean size). In 189 reactions with no outer waters, ωB97M-V by Psi4 was 0.9 kJ/mol from the main method on average (1.3% of their free energies' mean size).", "runs": "The runs below include those on rival forms, whose warnings needn't apply to the forms that are used."}, "results": [{"model": "with 12 outer waters", "equation": "[Y(H₂O)₈]³⁺ + C₆H₄O₂²⁻ ⇌ [Y(C₆H₄O₂)(H₂O)₆]⁺ + 2 H₂O", "known_error": "Against 553 binding constants that were measured, or follow from measured constants, ωB97M-V's values with 12 outer waters were 2.5 powers of ten off on average (50% of their mean size), with a mean error of +1.8. The other methods' average misses were: PBE0-D3(BJ) 3.3, r²SCAN-D4 2.9, CCSD(T) 2.5 (on 131). Between like-charged cases that differ only in the ion or the ligand, the 2741 changes were off by 67% of their measured mean size, and 92% of the 1754 of a power of ten or more had the right sign. Within one oxidation state, the 2708 changes were off by 67% of their measured mean size, and 92% of the 1736 of a power of ten or more had the right sign. The check of ωB97M-V, whose marks were 2 powers of ten, 50% and 85%, was missed. For the 172 with a ligand that we class, like this one, as binding by two donors, the mean error was +2.3, with a standard deviation of 1.8. For the 22 with this case's charges, the mean error was +1.6, with a standard deviation of 1.7. For the 5 with this ion, the mean error was +0.7, with a standard deviation of 1.1. For the 9 with this ligand, the mean error was +2.7, with a standard deviation of 2.2.", "scatter": "Independent searches of one solute's outer waters scatter by about 6 kJ/mol, which here is a standard deviation of about 1.4 in the value.", "log₁₀ K of binding": {"ωB97M-V": 17.3, "PBE0-D3(BJ)": 17.6, "r²SCAN-D4": 16.1}, "agreement": "The 3 methods agree in sign, and span 1.5, or 9% of ωB97M-V's value. They share the structures and the model of the water, whose errors aren't in that spread."}, {"model": "with no outer waters", "equation": "[Y(H₂O)₈]³⁺ + C₆H₄O₂²⁻ ⇌ [Y(C₆H₄O₂)(H₂O)₇]⁺ + H₂O", "known_error": "Against 553 binding constants that were measured, or follow from measured constants, ωB97M-V's values with no outer waters were 9.3 powers of ten off on average (185% of their mean size), with a mean error of +9.3. The other methods' average misses were: PBE0-D3(BJ) 10.0, r²SCAN-D4 10.1, LC-ωPBE-D3(BJ) 10.4, CCSD(T) 9.1 (on 188). Between like-charged cases that differ only in the ion or the ligand, the 2741 changes were off by 121% of their measured mean size, and 93% of the 1754 of a power of ten or more had the right sign. Within one oxidation state, the 2708 changes were off by 120% of their measured mean size, and 93% of the 1736 of a power of ten or more had the right sign. The check of ωB97M-V, whose marks were 2 powers of ten, 50% and 85%, was missed. For the 172 with a ligand that we class, like this one, as binding by two donors, the mean error was +9.8, with a standard deviation of 4.6. For the 22 with this case's charges, the mean error was +14.4, with a standard deviation of 6.3. For the 5 with this ion, the mean error was +8.9, with a standard deviation of 4.3. For the 9 with this ligand, the mean error was +15.7, with a standard deviation of 6.3.", "log₁₀ K of binding": {"ωB97M-V": 23.9, "PBE0-D3(BJ)": 23.3, "r²SCAN-D4": 24.1, "LC-ωPBE-D3(BJ)": 23.2}, "agreement": "The 4 methods agree in sign, and span 0.9, or 4% of ωB97M-V's value. They share the structures and the model of the water, whose errors aren't in that spread.", "in_another_continuum": {"ωB97M-V in C-PCM": 40.3}}], "free_energy's_parts_kJ_per_mol": {"ωB97M-V energy in a vacuum": -2493.4, "ωB97M-V SMD solvation": 2324.1, "B3LYP-D4 nuclear motion, with spin and symmetry": 32.7, "total with no outer waters": -136.6, "ωB97M-V change to the model with outer waters": 37.9, "total with 12 outer waters": -98.6}, "species": [{"species": "[Y(H₂O)₈]³⁺", "spin": "singlet", "coordination_number": 8, "shape": "square antiprismatic", "bonds_to_the_centre": [{"donor": "H₂O", "B3LYP-D4_lengths_Å": [2.389, 2.391, 2.397, 2.399, 2.399, 2.401, 2.405, 2.406], "ωB97M-V_bond_orders": [0.32, 0.32, 0.32, 0.32, 0.32, 0.32, 0.31, 0.31]}], "ωB97M-V_charges_e": {"Y": 1.52, "H₂O, on average": 0.18}, "most_positive_proton": {"on": "O", "ωB97M-V_charge_e": 0.436, "B3LYP-D4_bond_length_Å": 0.971}, "ωB97M-V_levels_eV": {"highest filled": -12.444, "lowest empty": 0.208}, "ωB97M-V_dipole_D": 4.04, "ωB97M-V_SMD_solvation_energy_kJ_per_mol": -1834.4, "B3LYP-D4_zero_point_energy_kJ_per_mol": 503.0, "symmetry_number": 8, "searched": {"relaxations by the learned potential": 264, "constitutions ranked by DFT": 12, "forms that DFT began to relax": 6}, "other_forms": [{"form": "[Y(H₂O)₉]³⁺", "spin": "singlet", "shape": "tricapped trigonal prismatic", "donors": {"H₂O": 9}, "free_energy_above_it_with_no_outer_waters_kJ_per_mol": {"ωB97M-V": 13.3, "PBE0-D3(BJ)": 19.5, "r²SCAN-D4": 11.7, "LC-ωPBE-D3(BJ)": 20.9}}], "forms_compared_with_outer_waters": {"about": "Each is from its own search, and as DFT left it. Their free energies are by ωB97M-V and the learned potential's vibrations, and are unsure by about 10 kJ/mol. ", "forms": [{"form": "[Y(H₂O)₈]³⁺", "spin": "singlet", "shape": "square antiprismatic", "donors": {"H₂O": 8}, "free_energy_kJ_per_mol": 0}, {"form": "[Y(H₂O)₉]³⁺", "spin": "singlet", "shape": "tricapped trigonal prismatic", "donors": {"H₂O": 9}, "free_energy_kJ_per_mol": 8}]}, "its_clusters_with_outer_waters": [{"hydrogen_bonds_given_to_the_outer_waters": 13, "hydrogen_bonds_taken_from_them": 3, "ωB97M-V_charge_on_them_e": 0.74, "B3LYP-D4_bonds_to_the_centre_Å": {"H₂O": [2.378, 2.38, 2.394, 2.396, 2.405, 2.412, 2.413, 2.464]}, "ωB97M-V_chemical_potential_less_that_with_no_outer_waters_kJ_per_mol": -17.4}, {"hydrogen_bonds_given_to_the_outer_waters": 15, "hydrogen_bonds_taken_from_them": 4, "ωB97M-V_charge_on_them_e": 0.79, "B3LYP-D4_bonds_to_the_centre_Å": {"H₂O": [2.383, 2.395, 2.408, 2.412, 2.413, 2.431, 2.438, 2.44]}, "ωB97M-V_chemical_potential_less_that_with_no_outer_waters_kJ_per_mol": -18.0}]}, {"species": "C₆H₄O₂²⁻", "spin": "singlet", "ωB97M-V_most_negative_donor's_charge_e": -0.92, "ωB97M-V_levels_eV": {"highest filled": -6.271, "lowest empty": 1.374}, "ωB97M-V_dipole_D": 12.17, "ωB97M-V_SMD_solvation_energy_kJ_per_mol": -926.7, "B3LYP-D4_zero_point_energy_kJ_per_mol": 218.0, "symmetry_number": 2, "searched": {"relaxations by the learned potential": 132, "constitutions ranked by DFT": 1, "forms that DFT began to relax": 3}, "its_clusters_with_outer_waters": [{"hydrogen_bonds_given_to_the_outer_waters": 0, "hydrogen_bonds_taken_from_them": 6, "ωB97M-V_charge_on_them_e": -0.68, "ωB97M-V_chemical_potential_less_that_with_no_outer_waters_kJ_per_mol": -67.7}, {"hydrogen_bonds_given_to_the_outer_waters": 0, "hydrogen_bonds_taken_from_them": 6, "ωB97M-V_charge_on_them_e": -0.68, "ωB97M-V_chemical_potential_less_that_with_no_outer_waters_kJ_per_mol": -67.4}, {"hydrogen_bonds_given_to_the_outer_waters": 0, "hydrogen_bonds_taken_from_them": 6, "ωB97M-V_charge_on_them_e": -0.65, "ωB97M-V_chemical_potential_less_that_with_no_outer_waters_kJ_per_mol": -65.4}]}, {"species": "[Y(C₆H₄O₂)(H₂O)₇]⁺", "spin": "singlet", "coordination_number": 9, "shape": "capped square antiprismatic", "bonds_to_the_centre": [{"donor": "phenolic O of C₆H₄O₂", "B3LYP-D4_lengths_Å": [2.292, 2.298], "ωB97M-V_bond_orders": [0.44, 0.44]}, {"donor": "H₂O", "B3LYP-D4_lengths_Å": [2.452, 2.46, 2.463, 2.465, 2.53, 2.534, 2.584], "ωB97M-V_bond_orders": [0.28, 0.28, 0.28, 0.28, 0.25, 0.23, 0.21]}], "ωB97M-V_charges_e": {"Y": 1.39, "C₆H₄O₂": -1.34, "H₂O, on average": 0.14}, "most_positive_proton": {"on": "O", "ωB97M-V_charge_e": 0.429, "B3LYP-D4_bond_length_Å": 0.97}, "ωB97M-V_levels_eV": {"highest filled": -7.245, "lowest empty": 0.435}, "ωB97M-V_dipole_D": 21.03, "ωB97M-V_SMD_solvation_energy_kJ_per_mol": -406.2, "B3LYP-D4_zero_point_energy_kJ_per_mol": 670.0, "symmetry_number": 1, "searched": {"relaxations by the learned potential": 176, "constitutions ranked by DFT": 30, "forms that DFT began to relax": 9}, "other_forms": [{"form": "[Y(C₆H₄O₂)(H₂O)₆]⁺", "spin": "singlet", "shape": "dodecahedral", "donors": {"phenolic O of C₆H₄O₂": 2, "H₂O": 6}, "free_energy_above_it_with_no_outer_waters_kJ_per_mol": {"ωB97M-V": -19.9, "PBE0-D3(BJ)": -22.6, "r²SCAN-D4": -17.1, "LC-ωPBE-D3(BJ)": -24.8}}, {"form": "[Y(C₆H₄O₂)(H₂O)₅]⁺", "spin": "singlet", "shape": "pentagonal bipyramidal", "donors": {"phenolic O of C₆H₄O₂": 2, "H₂O": 5}, "free_energy_above_it_with_no_outer_waters_kJ_per_mol": {"ωB97M-V": -13.4, "PBE0-D3(BJ)": -21.1, "r²SCAN-D4": -8.1, "LC-ωPBE-D3(BJ)": -24.5}}], "B3LYP-D4_harmonic_wavenumbers_cm⁻¹": "27 40 61 66 74 85 93 104 106 114 124 130 136 137 148 151 164 169 173 179 191 198 207 213 229 236 248 264 265 270 314 319 337 339 347 355 364 370 412 442 452 455 466 473 476 481 514 533 584 596 612 624 693 754 766 809 867 878 936 976 1042 1105 1141 1228 1287 1289 1357 1469 1514 1551 1557 1562 1564 1570 1573 1582 1610 1618 3156 3160 3171 3184 3466 3543 3752 3753 3755 3760 3763 3798 3811 3830 3833 3834 3839 3842", "B3LYP-D4_atoms_Å": "Y 0.000 0.000 0.000; O 0.737 -1.898 1.065; C 2.056 -2.013 1.266; C 2.661 -3.154 1.814; C 4.053 -3.210 2.003; C 4.851 -2.121 1.644; C 4.261 -0.970 1.094; C 2.875 -0.897 0.899; O 2.253 0.172 0.380; H 2.026 -4.001 2.092; H 4.505 -4.109 2.431; H 5.934 -2.159 1.788; H 4.876 -0.110 0.810; O -1.797 -1.667 -0.016; O 0.751 2.000 1.454; O -0.797 -0.212 2.395; O 0.863 -1.420 -1.814; O -1.467 0.197 -2.052; O 0.842 1.701 -1.570; O -1.873 1.574 0.294; H -1.614 -2.356 0.644; H -2.703 -1.368 0.161; H 1.649 1.630 1.288; H 0.733 2.858 1.003; H -0.234 -1.014 2.445; H -0.347 0.459 2.932; H 1.724 -1.830 -1.633; H 0.957 -0.999 -2.683; H -1.024 0.592 -2.819; H -1.814 -0.652 -2.368; H 0.368 2.546 -1.618; H 1.759 1.932 -1.348; H -2.261 1.637 1.181; H -2.611 1.390 -0.308", "forms_compared_with_outer_waters": {"about": "Each is from its own search, and as DFT left it. Their free energies are by ωB97M-V and the learned potential's vibrations, and are unsure by about 10 kJ/mol. ", "forms": [{"form": "[Y(C₆H₄O₂)(H₂O)₆]⁺", "spin": "singlet", "shape": "square antiprismatic", "donors": {"phenolic O of C₆H₄O₂": 2, "H₂O": 6}, "free_energy_kJ_per_mol": 0}, {"form": "[Y(C₆H₄O₂)(H₂O)₆]⁺", "spin": "singlet", "shape": "dodecahedral", "donors": {"phenolic O of C₆H₄O₂": 2, "H₂O": 6}, "free_energy_kJ_per_mol": 2}]}, "its_clusters_with_outer_waters": [{"its_form_in_this_cluster": {"form": "[Y(C₆H₄O₂)(H₂O)₆]⁺", "spin": "singlet", "shape": "square antiprismatic", "donors": {"phenolic O of C₆H₄O₂": 2, "H₂O": 6}}, "hydrogen_bonds_given_to_the_outer_waters": 11, "hydrogen_bonds_taken_from_them": 6, "ωB97M-V_charge_on_them_e": 0.26, "B3LYP-D4_bonds_to_the_centre_Å": {"phenolic O of C₆H₄O₂": [2.31, 2.321], "H₂O": [2.4, 2.417, 2.434, 2.451, 2.47, 2.482]}, "ωB97M-V_chemical_potential_less_that_with_no_outer_waters_kJ_per_mol": -55.6}], "the_first_cluster's_B3LYP-D4_atoms_Å": "Y 0.000 0.000 0.000; O 1.250 -1.798 0.770; C 2.439 -1.519 1.335; C 3.301 -2.508 1.827; C 4.525 -2.159 2.420; C 4.891 -0.815 2.527; C 4.037 0.186 2.035; C 2.814 -0.149 1.439; O 1.979 0.766 0.913; H 3.002 -3.556 1.738; H 5.187 -2.943 2.798; H 5.842 -0.536 2.988; H 4.315 1.242 2.104; O -1.581 -1.799 0.325; O 1.631 3.159 2.105; O -0.550 -0.022 2.388; O 1.454 -0.619 -1.850; O -1.349 -0.316 -2.045; O 0.499 2.112 -1.205; O -1.854 1.486 0.339; H -1.381 -2.327 1.127; H -2.555 -1.621 0.348; H 1.813 2.281 1.674; H 1.086 3.647 1.448; H -0.377 -0.862 2.844; H -0.330 0.708 3.014; H 2.438 -0.631 -1.733; H 1.297 -0.169 -2.693; H -1.032 0.263 -2.782; H -1.234 -1.255 -2.355; H 0.215 2.937 -0.735; H 1.472 2.213 -1.303; H -2.160 1.836 1.209; H -2.645 1.385 -0.230; O -3.797 0.658 -1.445; H -2.989 0.246 -1.843; H -4.289 1.071 -2.170; O 1.032 -3.730 -1.055; H 0.791 -4.539 -0.580; H 1.145 -3.035 -0.346; O -0.343 -2.912 2.541; H 0.370 -2.636 1.897; H -0.160 -3.833 2.777; O -2.403 5.005 1.255; H -2.554 4.205 1.813; H -3.121 4.998 0.603; O -2.539 2.686 2.706; H -3.284 2.394 3.252; H -1.724 2.562 3.255; O 4.169 -0.465 -1.563; H 4.372 -0.851 -0.696; H 4.077 0.499 -1.382; O -0.894 -2.867 -2.807; H -1.671 -3.435 -2.700; H -0.227 -3.215 -2.160; O -0.129 2.227 3.856; H 0.574 2.655 3.283; H 0.164 2.304 4.776; O -4.275 -1.343 0.346; H -4.555 -0.967 1.194; H -4.289 -0.588 -0.288; O -0.300 1.526 -3.752; H -0.025 1.947 -2.903; H -0.930 2.140 -4.158; O 0.007 4.396 0.178; H -0.887 4.650 0.529; H 0.365 5.194 -0.239; O 3.274 2.077 -0.961; H 3.753 2.855 -0.639; H 2.860 1.650 -0.154"}], "run_times": ["a search by a learned potential (OrbMol-v2, with a cheap continuum), with single points by B3LYP-D4 in C-PCM water in PySCF, 3 runs (3 to 31 atoms): 18 to 387 s each on 8 vCPUs (AMD EPYC).", "relaxation of the likeliest forms by B3LYP-D4 in C-PCM water, in PySCF (28 atoms): 905 s on 8 vCPUs (AMD EPYC).", "a search by a learned potential (OrbMol-v2, with a cheap continuum), with single points and forces by B3LYP-D4 in C-PCM water in PySCF, 2 runs (31 to 37 atoms): 241 to 1,801 s each on 8 vCPUs (AMD EPYC, Intel Xeon).", "relaxation of the likeliest forms by B3LYP-D4 in C-PCM water, in PySCF, 2 runs (3 to 12 atoms): 17 to 85 s each on 4 vCPUs (AMD EPYC).", "vibrations by B3LYP-D4 in C-PCM water, in PySCF, 2 runs (3 to 12 atoms): 5 to 221 s each on 4 vCPUs (AMD EPYC).", "def2-TZVPD single points in PySCF, in four functionals in SMD water, and in ωB97M-V also in C-PCM and a vacuum, 7 runs (3 to 28 atoms): 11 to 1,297 s each on 4 vCPUs (AMD EPYC, Intel Xeon).", "vibrations by B3LYP-D4 in C-PCM water, in PySCF, 4 runs (25 to 31 atoms): 688 to 2,017 s each on 16 vCPUs (AMD EPYC).", "a search of outer waters by a learned potential (OrbMol-v2, with a cheap continuum), 9 runs (48 to 70 atoms): 660 to 2,207 s each on 32 vCPUs (AMD EPYC, Intel Xeon).", "relaxation with outer waters by B3LYP-D4 in C-PCM water, in PySCF, 7 runs (48 to 64 atoms): 545 to 1,132 s each on 16 vCPUs (AMD EPYC).", "def2-TZVPD single points in PySCF, in three functionals in SMD water, 5 runs (61 to 67 atoms): 962 to 1,594 s each on 32 vCPUs (AMD EPYC, Intel Xeon).", "vibrations with outer waters by B3LYP-D4 in C-PCM water, in PySCF, 17 runs (48 to 70 atoms): 985 to 4,518 s each on 32 vCPUs (AMD EPYC, Intel Xeon).", "def2-TZVPD single points in PySCF, in three functionals in SMD water, 3 runs (48 atoms): 778 to 1,150 s each on 16 vCPUs (AMD EPYC, Intel Xeon).", "relaxation of the likeliest forms by B3LYP-D4 in C-PCM water, in PySCF (37 atoms): 1,551 s on 16 vCPUs (AMD EPYC).", "def2-TZVPD single points in PySCF, in four functionals in SMD water, and in ωB97M-V also in C-PCM and a vacuum, 3 runs (28 to 34 atoms): 897 to 1,233 s each on 8 vCPUs (AMD EPYC).", "vibrations by B3LYP-D4 in C-PCM water, in PySCF (34 atoms): 1,196 s on 32 vCPUs (AMD EPYC).", "relaxation with outer waters by B3LYP-D4 in C-PCM water, in PySCF, 2 runs (67 to 70 atoms): 908 to 1,643 s each on 32 vCPUs (Intel Xeon).", "def2-TZVPD single points in PySCF, in three functionals in SMD water (70 atoms): 1,145 s on 60 vCPUs (Intel Xeon)."]}